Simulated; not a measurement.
{"formula": "NaLi2AsSe4", "space_group": "I-42m", "property": "electric field gradients and quadrupole couplings", "method": {"name": "r²SCAN+rVV10", "program": "dft", "known_error": "In our tests on 74 crystals, 83 quadrupole couplings of various elements lay typically 10% from the measured ones, and within 25% four times in five, though small ones can be far off."}, "notes": ["The gradients are for atoms at rest. Vzz is the tensor's principal value of largest size. A coupling is the size of eQVzz/h, for the isotope's tabulated quadrupole moment Q (Stone, IAEA, INDC(NDS)-0833, 2021).", "The remaining notes are on the crystal's structure and ground state.", "The gap in r²SCAN+rVV10 is typically 20 to 30% too narrow, by our tests."], "values": {"sites": {"Na": {"Vzz_1e21_V_per_m2": 0.4, "asymmetry": 0.0, "isotope": "23Na", "quadrupole_coupling_size_MHz": 1.01, "highest_NQR_line_MHz": 0.507}, "Li": {"Vzz_1e21_V_per_m2": 0.127, "asymmetry": 0.0, "isotope": "7Li", "quadrupole_coupling_size_MHz": 0.123, "highest_NQR_line_MHz": 0.061}, "As": {"Vzz_1e21_V_per_m2": 0.24, "asymmetry": 0.0, "Vzz_axis": "along c", "isotope": "75As", "quadrupole_coupling_size_MHz": 1.78, "highest_NQR_line_MHz": 0.892}, "Se": {"Vzz_1e21_V_per_m2": 51.7, "asymmetry": 0.01}}}, "structure": {"cell": {"a": 6.686, "c": 8.504}, "sites": [["Na", "2a", 0, 0, 0], ["Li", "4d", 0, 0.5, 0.25], ["As", "2b", 0, 0, 0.5], ["Se", "8i", 0.2039, 0.2039, 0.3472]], "relaxed_in": "r²SCAN+rVV10", "starting_structure": "a calculated one from the Alexandria database"}, "ground_state": {"method": "r²SCAN+rVV10", "program": "dft", "energy_above_hull_meV_per_atom": 9, "magnetic_order": "none"}, "notes_on_the_results": {"notes": ["By Löwdin's projections, As's p orbital along the axis of Vzz holds 0.96 electrons, and the two across it 0.95 each on average. These counts move charge from anions to cations, so they compare only between sites with like neighbours, and to about 0.03 electron. In our tests an imbalance of under 0.2 electron followed the gradient poorly."]}, "run_times": {"this_property": ["r²SCAN+rVV10 single point with electric field gradients (8 atoms, 192 k-points): 23 s on 4 vCPUs (Intel Xeon).", "r²SCAN+rVV10 single point (8 atoms, 192 k-points): 28 s on 4 vCPUs (Intel Xeon).", "Together these used 3.4 vCPU-minutes."]}}